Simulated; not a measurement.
{"formula": "Cu2HgGeSeS3", "space_group": "Cm", "property": "Raman spectrum", "method": {"name": "harmonic modes at Γ, from force constants, Born charges and Raman tensors by perturbation theory in r²SCAN, with Placzek's formula for a powder's areas at 532 nm and 300 K, off resonance", "program": "The DFT code, with our own scripts for the modes, their symmetries and their areas", "known_error": "In our tests on 40 insulators, half of 110 measured Raman lines were met within 1.4%, and nine in ten within 7%."}, "notes": ["Strongest means of largest area. Widths aren't calculated, and a narrow line may stand taller.", "Only a few kinds of bond are examined in naming a mode's motion, so it may also stretch others.", "The values leave out spin–orbit coupling.", "The remaining notes are on the crystal's structure and ground state.", "r²SCAN puts Cu's and Ag's filled d levels too high, so such a compound's gap is typically 0.6 to 1.1 eV too narrow, and can close."], "caution": "Some of these results are doubtful; see the notes after them.", "structure": {"cell": {"a": 7.894, "b": 7.877, "c": 6.596, "beta": 126.21}, "sites": [["Cu", "4b", 0, 0.2351, 0], ["Hg", "2a", 0.4911, 0, 0.4839], ["Ge", "2a", 0.9815, 0, 0.4806], ["Se", "2a", 0.3548, 0, 0.7649], ["S", "2a", 0.8938, 0, 0.7505], ["S", "4b", 0.3546, 0.2751, 0.2156]], "relaxed_in": "r²SCAN", "starting_structure": "a calculated one from the Open Quantum Materials Database"}, "values": {"lines_allowed_by_symmetry": 21, "strongest_line_cm-1": null, "strongest_line_percent_of_area": null, "strongest_line_efficiency_1e-9_per_cm_per_sr": null, "total_efficiency_1e-9_per_cm_per_sr": null, "lines": [{"frequency_cm-1": 39, "symmetry": "A″", "area_percent_of_strongest": null, "kinetic_energy_and_motion": "Hg 52%, Cu 29%"}, {"frequency_cm-1": 44, "symmetry": "A′", "area_percent_of_strongest": null, "kinetic_energy_and_motion": "Hg 45%, Cu 37%"}, {"frequency_cm-1": 52, "symmetry": "A′", "area_percent_of_strongest": null, "kinetic_energy_and_motion": "Hg 57%, Ge 20%"}, {"frequency_cm-1": 75, "symmetry": "A″", "area_percent_of_strongest": null, "kinetic_energy_and_motion": "Cu 88%"}, {"frequency_cm-1": 102, "symmetry": "A′", "area_percent_of_strongest": null, "kinetic_energy_and_motion": "Cu 60%, Ge 21%"}, {"frequency_cm-1": 104, "symmetry": "A″", "area_percent_of_strongest": null, "kinetic_energy_and_motion": "Cu 59%, Ge 26%"}, {"frequency_cm-1": 131, "symmetry": "A′", "area_percent_of_strongest": null, "kinetic_energy_and_motion": "Cu 63%, Se 16%"}, {"frequency_cm-1": 141, "symmetry": "A″", "area_percent_of_strongest": null, "kinetic_energy_and_motion": "Cu 58%, Ge 17%"}, {"frequency_cm-1": 146, "symmetry": "A′", "area_percent_of_strongest": null, "kinetic_energy_and_motion": "Cu 51%, Se 22%"}, {"frequency_cm-1": 177, "symmetry": "A″", "area_percent_of_strongest": null, "kinetic_energy_and_motion": "Se 65%, Cu 24%"}, {"frequency_cm-1": 184, "symmetry": "A′", "area_percent_of_strongest": null, "kinetic_energy_and_motion": "Se 59%, Ge 16%"}, {"frequency_cm-1": 239, "symmetry": "A″", "area_percent_of_strongest": null, "kinetic_energy_and_motion": "S 84%"}, {"frequency_cm-1": 247, "symmetry": "A′", "area_percent_of_strongest": null, "kinetic_energy_and_motion": "S 51%, Se 35%"}, {"frequency_cm-1": 249, "symmetry": "A′", "area_percent_of_strongest": null, "kinetic_energy_and_motion": "S 44%, Ge 32%; stretches Cu–S"}, {"frequency_cm-1": 261, "symmetry": "A′", "area_percent_of_strongest": null, "kinetic_energy_and_motion": "S 75%"}, {"frequency_cm-1": 267, "symmetry": "A″", "area_percent_of_strongest": null, "kinetic_energy_and_motion": "S 91%; stretches Cu–S"}, {"frequency_cm-1": 272, "symmetry": "A′", "area_percent_of_strongest": null, "kinetic_energy_and_motion": "S 95%"}, {"frequency_cm-1": 288, "symmetry": "A″", "area_percent_of_strongest": null, "kinetic_energy_and_motion": "S 92%; stretches Cu–S"}, {"frequency_cm-1": 332, "symmetry": "A′", "area_percent_of_strongest": null, "kinetic_energy_and_motion": "S 87%; stretches Ge–S"}, {"frequency_cm-1": 341, "symmetry": "A″", "area_percent_of_strongest": null, "kinetic_energy_and_motion": "S 74%, Ge 26%; stretches Ge–S"}, {"frequency_cm-1": 362, "symmetry": "A′", "area_percent_of_strongest": null, "kinetic_energy_and_motion": "S 71%, Ge 28%; stretches Ge–S"}], "optical_modes_by_where_symmetry_allows_them": {"Raman and infrared": "12A′ + 9A″"}, "mean_electronic_permittivity": null}, "ground_state": {"method": "r²SCAN", "program": "dft", "energy_above_hull_meV_per_atom": 24, "magnetic_order": "none"}, "notes_on_the_results": {"notes": ["In r²SCAN the crystal has almost no gap, so any laser would be in resonance.", "In r²SCAN the least direct gap is only 0.24 eV, under our limit of 0.3 eV, below which the response to a field may not be converged.", "In r²SCAN the least direct gap is only 0.24 eV, under our limit of 0.7 eV, below which a response of third order depends strongly on the gap, and may not be converged. So the lines' areas, the permittivity and any longitudinal frequency are unsettled, and nothing that rests on them counts as a value.", "Its lines under 50 cm⁻¹ aren't counted among the strongest, in the shares or in the efficiencies. They lie close to the laser's own line, and their areas go nearly as the inverse square of an unsure frequency. As calculated, and in percent of the strongest line above 50 cm⁻¹, those areas are 2 at 39 and 7 at 44 cm⁻¹.", "By the unsettled areas, the line of largest area above 50 cm⁻¹, at 332 cm⁻¹ and of symmetry A′, has an efficiency of 56687 × 10⁻⁹ per cm and steradian, and 25% of the area of all the transverse lines above 50 cm⁻¹. Together, they have 227554 × 10⁻⁹ per cm and steradian.", "In the vibration at 332 cm⁻¹, with the largest move of an atom taken as 0.1 Å, the first-order changes of length include +0.09 to +0.11 Å for Ge–S (2.26 Å long), −0.05 to −0.02 Å for Cu–S (2.28 to 2.30 Å long), −0.04 Å for Ge–Se (2.38 Å long) and −0.02 to −0.01 Å for Hg–S (2.57 to 2.60 Å long).", "For the three strongest lines above 50 cm⁻¹ by the unsettled areas, the sites with at least 15% of the kinetic energy are: S2 (50%) and S1 (38%) in the A′ line at 332 cm⁻¹; Se (35%), S2 (31%) and S1 (20%) in the A′ line at 247 cm⁻¹; Hg (57%) and Ge (20%) in the A′ line at 52 cm⁻¹. An element's sites are numbered in the structure's order.", "With a least direct gap of only 0.24 eV in r²SCAN, the Raman strengths are rough, and in our test a gap of 1.2 eV gave ZnO the wrong strongest line. They grow fast as a gap narrows, so any error in the gap shows in them, and a laser of 2.33 eV that is near the real gap, or above it, gives other strengths, by resonance.", "Polar modes are given at their transverse frequencies, with only the Raman area that is scattered within about 15 cm⁻¹ of those. Their longitudinal and oblique waves scatter at other frequencies, up to 372 cm⁻¹, and are left out of the lines, the total and the shares.", "A separate calculation of its harmonic spectrum, by frozen waves, found no imaginary mode at its own wavevectors."]}, "run_times": {"this_property": ["r²SCAN DFPT Γ-point phonons with their ground state, 2 runs (8 atoms): 52 s (245 k-points) and 3.3 min (960 k-points) on 16 vCPUs (AMD EPYC).", "r²SCAN DFPT Γ-point phonons, permittivity and Born charges with their ground state (8 atoms, 245 k-points, 11×11×11 k-mesh for the density and further k-points of its own for the field's response): 3.6 min on 16 vCPUs (AMD EPYC).", "r²SCAN DFPT Raman tensors and χ⁽²⁾ with their ground state (8 atoms, 4×4×4 k-mesh, 1,859-point k-mesh for the density and further k-points of its own for the field's response): 30 min on 16 vCPUs (Intel Xeon).", "Together these used 10 vCPU-hours."]}}